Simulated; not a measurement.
{"formula": "CsHoCdTe3", "space_group": "Cmcm", "property": "point defect", "of": {"defect": "Cd vacancy"}, "method": {"name": "r²SCAN+rVV10 supercell at one k-point, searched from several starting structures in PBEsol, corrected for its size, and set against HSE06's band edges", "program": "VASP 6.6.1, with our DFT code for the band edges and the permittivity, and pydefect 0.10.1 for the correction", "known_error": "This sort of defect wasn't checked systematically, but donors' levels deeper than 0.1 eV were 0.4 eV from measured ones on average, and anion vacancies' 0.6 eV, and localised holes were up to 0.8 eV too deep; formation energies were 0.5 eV off for Schottky and Frenkel pairs, nearly all in halides, and a like calculation of neutral oxygen vacancies was 0.8 eV off."}, "notes": ["Charges from +2 to −2 were calculated, in a supercell of 48 atoms whose images lie 10.7 Å apart. There, at one mean-value k-point, away from Γ, VASP relaxed 25 defect structures with PBEsol, and then, with r²SCAN+rVV10, the best at each charge that the defect held. A relaxation stops, often at its first step in the second functional, once it is predicted to gain under 4 meV more in the first or 8 meV in the second, and that gain is counted. One that runs out of steps may have up to 50 meV left. The size correction (after Kumagai and Oba) uses a static permittivity of 7.3 to 14.3 by axis.", "At a charge of 0 or above, the vacancy's holes can bond the anions around it in many ways. So further starting structures brought those anions together, or moved one towards the empty site. The most promising new structures, if any, were also relaxed in r²SCAN+rVV10, and count where it finds them clearly lower. A still lower one isn't ruled out.", "The remaining notes are on the crystal's structure and ground state.", "Ho is calculated as trivalent, with its 4f electrons held in the core, so their moment and levels are left out. Its PAW file is pslibrary's, regenerated with an added f projector that was set by agreement with VASP.", "The gap in r²SCAN+rVV10 is typically 20 to 30% too narrow, by our tests.", "With spin–orbit coupling a gap in r²SCAN+rVV10 is usually too narrow, so it needn't be nearer the real one than the gap without.", "The ground state's values with spin–orbit coupling are our DFT code's without it, plus the changes that VASP finds in r²SCAN, since our DFT code can't add it with our PAW files that hold 4f electrons in the core."], "caution": "Some of these results are doubtful; see the notes after them.", "structure": {"cell": {"a": 4.476, "b": 16.729, "c": 11.731}, "sites": [["Cs", "4c", 0, 0.2512, 0.25], ["Ho", "4a", 0, 0, 0], ["Cd", "4c", 0, 0.5414, 0.25], ["Te", "4c", 0, 0.936, 0.25], ["Te", "8f", 0, 0.3758, 0.5442]], "relaxed_in": "r²SCAN+rVV10", "starting_structure": "a measured one from the Crystallography Open Database"}, "values": {"host_band_gap_eV": 2.19, "stable_charges": [0, -1, -2], "transition_levels": [{"charges": "0/-1", "above_valence_band_eV": null, "below_conduction_band_eV": null}, {"charges": "-1/-2", "above_valence_band_eV": 0.77, "below_conduction_band_eV": 1.43, "kind": "hole localised at the defect"}], "formation_energy_with_fermi_level_at_valence_band_top_eV": {"+2": 1.7, "0": 1.28, "-1": 1.63, "-2": 2.4}, "formation_energy_with_fermi_level_in_mid_gap_eV": 0.2, "growth_for_these_energies": {"favours_the_defect": "most", "chemical_potentials_from_elements_at_0_K_eV": {"Cd": -1.1}, "in_equilibrium_with": ["solid CsHoTe₂ (structure by analogy)", "solid CsHoTe₄ (structure by analogy)"]}, "opposite_growth": {"chemical_potentials_from_elements_at_0_K_eV": {"Cd": 0.0}, "in_equilibrium_with": ["elemental Cd"], "adds_to_formation_energy_eV": 1.1}, "unpaired_electrons": {"0": 0, "-1": 1, "-2": 0}, "capture_of_a_carrier": {"charge_before": -1, "captures": "electron", "zero_phonon_line_eV": 1.43, "relaxation_energy_eV": 0.56, "mean_phonon_energy_meV": 10, "huang_rhys_factor": 53.4, "classical_barrier_to_nonradiative_capture_eV": 0.34, "emission_peak_if_radiative_eV": 0.87, "emission_width_at_300_K_eV": 0.4}}, "ground_state": {"method": "r²SCAN+rVV10", "program": "our DFT code", "energy_above_hull_meV_per_atom": 0, "magnetic_order_without_4f_moments": "none"}, "notes_on_the_results": {"notes": ["Aligned by the mean electrostatic potential, HSE06's valence-band top lies 0.21 eV below r²SCAN+rVV10's, and its conduction-band bottom 0.15 eV above r²SCAN+rVV10's, whose gap is 1.83 eV with the supercell's settings. These values leave out spin–orbit coupling, which narrows the ground state's gap by 0.25 eV. The 4f electrons of Ho are held in the core, so any band edge, level or trapping that they would bring is left out. Unless it is said below, a deep level stays put while those edges move, so its depth changes by that edge's shift.", "The level (0/−1) isn't settled, since if the localised hole comes out too deep, it comes out too near the valence band. The crossing (0/−2) doesn't depend on that, and lies 0.56 eV above the valence-band top. At the level (−1/−2) the hole is localised on a pair of Te that were 4.48 Å apart. Its energy is taken from the orbital that it empties, in the distorted cell with that orbital filled, since r²SCAN would spread it out, and moves with the valence-band top from r²SCAN to HSE06. No positive state was found to be stable in the gap (though the crossing (+2/0) lies only 0.21 eV inside the valence band).", "At a charge of −2, its 4 nearest Te (at first 2.78 to 2.85 Å away) move about 0.05 Å inwards. At a charge of 0, one Te atom nearby moves 1.0 Å towards the site, and then has 1 Te at 2.82 Å and 2 Ho at 3.05 to 3.23 Å, while one other Te atom moves 0.9 Å towards the site. At a charge of −1 the defect has the localised hole. It is shared by two Te, which close from 4.48 to 3.86 Å and hold 50% and 24% of its orbital.", "At a charge of +2 it or the atoms near it can rearrange, but the best such structure that was found misses being stable by 0.42 eV where it comes nearest: one Te atom nearby moves 2.9 Å, into the empty site, and then has 4 Te at 2.88 to 3.41 Å.", "At a charge of −1 the defect can capture an electron from the conduction-band bottom, which frees 1.43 eV. The atoms then move, by 8.2 amu^½ Å in mass-weighted distance, and give 0.56 eV to phonons, so the emission peaks at 0.87 eV. Of that relaxation, 0.13 eV is the correction for the cell's size, mostly for the ions' polarisation beyond it. The motion and its forces are only those within the cell. By the forces that set off that motion, the phonons' mean energy is 10 meV, and so the Huang–Rhys factor is 53. That makes the band 0.18 eV wide at half its height in the cold, and 0.40 eV at 300 K. The two states' parabolas cross 0.34 eV up, which is the classical barrier to capture without light. Any error in HSE06's gap passes into these energies. Stiff modes rule the phonons' mean energy, so the Huang–Rhys factor is a lower bound. In our tests in GaN, this method's emission peaks were 0.15 to 0.9 eV too low.", "These numbers aren't settled, and are only for information. Counted from the valence-band top, the runs put the level (0/−1) at 0.35 eV.", "With the Fermi level less than 0.99 eV below the conduction-band bottom its energy is below zero, so it would form until it had pushed the Fermi level back.", "The charge −1 is stable by only 0.21 eV, which is within this method's error, so it may not be stable at all. Only the nearest neighbours are listed, so longer bonds may be left out.", "The remaining notes are on the crystal's structure and ground state.", "The ground state's band edges weren't searched for again with spin–orbit coupling, so its gap with that may be too wide."]}, "run_times": {"this_property": ["Our DFT code, r²SCAN single point, 2 runs (12 atoms): 14 s (24 k-points) and 29 s (120 k-points) on 4 vCPUs (Intel Xeon).", "Our DFT code, r²SCAN single point with band energies (12 atoms, 24 k-points, bands at 48 k-points): 6 s on 16 vCPUs (AMD EPYC).", "Our DFT code, r²SCAN single point with band energies, 2 runs (12 atoms): 20 s (24 k-points, bands at 8 k-points) and 31 s (81 k-points, bands at 4 k-points) on 4 vCPUs (Intel Xeon).", "Our DFT code, HSE06 single point with band energies (12 atoms, 24 k-points, bands at 1 k-point): 2.5 min on 16 vCPUs (AMD EPYC).", "Our DFT code, r²SCAN DFPT Γ-point phonons, permittivity and Born charges with their ground state (12 atoms, 48 k-points, 256-point k-mesh for the field's response in a reduced basis): 9.7 min on 16 vCPUs (AMD EPYC).", "pydefect, finite-size charge corrections, 27 runs: 2 to 4 s each on 4 vCPUs, summing to 60 s.", "Its runs, timed or not, include those on the perfect crystal, and any on an element, but not those behind its hull of competing phases."]}}